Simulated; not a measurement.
{"property": "how strain changes a point defect's energies", "host": "bcc W", "formula": "W", "defect": "Hf on a site of W", "symbol": "Hf_W", "method": "Plane-wave PAW DFT, in a supercell of 128 sites with 6×6×6 k-points, Methfessel–Paxton smearing of 0.2 eV and the defect's own symmetry, at 0 K and without vibrations, dispersion or spin–orbit coupling. It started on that site and was rattled and relaxed, and no other site was searched. PBEsol relaxed the atoms to 0.005 eV/Å without strain, and to 0.01 at each strain of the series. r²SCAN and RPBE each moved the atoms again, without strain. Each method has its own lattice and elastic constants, and its cutoff's middle is 390 eV in PBEsol, 450 eV in r²SCAN and 390 eV in RPBE. Each relaxed cell was searched for lower electronic states of that symmetry. A strained one starts from the unstrained structure and magnetic order, so another form may come lower under strain. Dipoles come from the stress less the perfect supercell's, averaged over the defect's own symmetry.", "known_error": "On about 4×4×4 k-points the main method (PBEsol, or RPBE in Fe, Co and Ni) missed 63 measured volumes of solutes and vacancies in elemental metals by just over 25% of their mean size on average, with every clear sign right, which narrowly fails a mark that was set beforehand. It was worst in iron and for both vacancies that were checked, whose contractions came out about twice the measured ones. No compound was checked. The series' departures from straight lines depend on the k-mesh, and are unsure.", "definitions": "Strain and stress are positive in tension. The conventional cell's a lies along x and its b in the plane of x and y, and tensors are listed as xx, yy, zz, yz, xz and xy. The elastic dipole is minus the formation energy's slope in the strain, with the atoms' chemical potentials fixed. The relaxation volume is that energy's slope in the pressure, where 1 Å³ is 6.24 meV/GPa. It's the crystal's change of volume at a fixed number of sites. An atom's listed neighbours are only its nearest, and may leave out bonds that are over about a tenth longer. Under biaxial strain the crystal is a film on the named plane with a free face, and under uniaxial stress a bar along the named direction with free sides, both by linear elasticity.", "notes": [], "host_crystal": {"space_group": "Im-3m", "a_b_c_Å": {"PBEsol": [3.154, 3.154, 3.154], "r²SCAN": [3.169, 3.169, 3.169], "RPBE": [3.197, 3.197, 3.197]}, "volume_per_atom_Å3": {"PBEsol": 15.69, "r²SCAN": 15.91, "RPBE": 16.34}, "bulk_modulus_GPa": {"PBEsol": 322, "r²SCAN": 319, "RPBE": 293}, "elastic_constants_in_PBEsol_GPa": {"C11": 549, "C12": 209, "C44": 149}}, "structure_in_PBEsol": {"point_group_within_0.04_Å": "m-3m", "in_words": "One Hf has 8 W at 2.77 Å, and lies on a site of W, which in the perfect crystal has 8 neighbours at a mean 2.73 Å.", "nearest_atoms_Å": ["Hf 0.00 0.00 0.00", "W 1.60 1.60 -1.60", "W -1.60 -1.60 1.60", "W -1.60 -1.60 -1.60", "W -1.60 1.60 -1.60", "W 1.60 1.60 1.60", "W 1.60 -1.60 -1.60", "W 1.60 -1.60 1.60", "W -1.60 1.60 1.60"]}, "Bader_charges_and_volumes_in_PBEsol": "Hf +1.09 e and 12.7 Å³", "elastic_dipole_eV": {"PBEsol": [6.7, 6.7, 6.7, 0.0, 0.0, 0.0], "r²SCAN": [7.1, 7.1, 7.1, 0.0, 0.0, 0.0], "RPBE": [7.1, 7.1, 7.1, 0.0, 0.0, 0.0]}, "relaxation_volume_Å3": {"PBEsol": 3.3, "r²SCAN": 3.5, "RPBE": 3.9}, "slopes_of_the_formation_energy": {"meV_per_%_of_biaxial_strain": {"(1 1 0)": {"PBEsol": -79, "r²SCAN": -84, "RPBE": -84}}, "meV_per_%_of_strain_under_uniaxial_stress": {"[1 0 0]": {"PBEsol": -30, "r²SCAN": -33, "RPBE": -32}}}, "agreement_of_the_methods": "Each of the defect's volumes and slopes has 3 methods. Of the 3 that aren't close to zero, they agree on every sign, and their range is a median 9% of the largest size.", "series_in_PBEsol": {"hydrostatic_pressure": {"volume_change_%": [-1.5, 0.0, 1.5], "pressure_GPa": [5.0, 0.0, -4.67], "defect": {"change_in_formation_energy_meV": [100, 0, -102], "mean_distance_from_Hf_to_its_8_nearest_W_Å": [2.753, 2.769, 2.785]}}, "biaxial_strain_on_(1 1 0)": {"strain_%": [-2.0, -1.0, 0.0, 1.0, 2.0], "stress_GPa": [-12.59, -5.97, 0.0, 5.35, 10.14], "volume_change_per_unit_strain": 1.17, "defect": {"change_in_formation_energy_meV": [149, 76, 0, -83, -168], "mean_distance_from_Hf_to_its_8_nearest_W_Å": [2.745, 2.757, 2.769, 2.782, 2.794]}}, "uniaxial_stress_along_[1 0 0]": {"strain_%": [-1.0, 0.0, 1.0], "stress_GPa": [-4.45, 0.0, 4.21], "volume_change_per_unit_strain": 0.45, "defect": {"change_in_formation_energy_meV": [29, 0, -30], "mean_distance_from_Hf_to_its_8_nearest_W_Å": [2.764, 2.769, 2.774]}}}, "run_times": ["PBEsol relaxation, in the DFT code (128 atoms): 74 s on 32 vCPUs (AMD EPYC).", "PBEsol relaxation and search for lower states of the perfect supercell, in the DFT code (128 atoms): 66 s on 32 vCPUs (AMD EPYC).", "PBEsol relaxation and search for lower states, in the DFT code (128 atoms): 660 s on 32 vCPUs (AMD EPYC).", "PBEsol relaxations and searches for lower states under strain of the perfect supercell, in the DFT code, 3 runs (128 atoms): 230 to 774 s each on 32 vCPUs (AMD EPYC).", "PBEsol relaxations and searches for lower states under strain, in the DFT code, 3 runs (128 atoms): 2,055 to 2,809 s each on 32 vCPUs (AMD EPYC 9755, Intel Xeon).", "PBEsol relaxations and searches for lower states under strain, in the DFT code, in which at least one calculation stopped for want of memory (128 atoms): 1,375 s on 32 vCPUs (AMD EPYC 9755).", "r²SCAN relaxation and search for lower states of the perfect supercell, in the DFT code (128 atoms): 96 s on 32 vCPUs (AMD EPYC).", "r²SCAN relaxation and search for lower states, in the DFT code (128 atoms): 923 s on 32 vCPUs (Intel Xeon).", "RPBE relaxation and search for lower states of the perfect supercell, in the DFT code (128 atoms): 68 s on 32 vCPUs (AMD EPYC).", "RPBE relaxation and search for lower states, in the DFT code (128 atoms): 490 s on 32 vCPUs (Intel Xeon)."]}